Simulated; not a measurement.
{"property": "adsorption energy beyond DFT", "adsorbate": "Mo(CO)6", "adsorbate_name": "hexacarbonylmolybdenum", "adsorbate_formula": "C6MoO6", "surface": "bare anatase TiO₂(101)", "series": ["Adsorption of the metal carbonyls on bare anatase TiO₂(101), changing the metal", "Adsorption of compounds of Mo on bare anatase TiO₂(101), changing the ligands", "Adsorption of Mo(CO)6 on bare oxides, changing the oxide"], "definition": "The energy of the slab with one adsorbate, less those of the relaxed clean slab and the free adsorbate, so that a negative one means binding. It has no zero-point, thermal or spin–orbit term.", "slab": "The slab was cut from the bulk crystal, with 4 corrugated layers, of which the lowest is held. Its back is bare and relaxed. Its cell has 96 O and 48 Ti, and one adsorbate on one side, which is 0.86 per nm².", "structures": "A value beyond DFT is from single points on r²SCAN+rVV10's lattice and structures, and not at its own minimum. The structure with the adsorbate is the lowest found in which it stays whole, from poses that learned potentials proposed. 2 of its O are each bonded to 1 Ti of the surface.", "methods": {"RPA": "Exact exchange and the RPA's correlation on PBEsol's orbitals, with PAW, cutoffs of 570 eV for the orbitals and 200 eV for the response, and the DFT code's own corrections for that cutoff and for the mesh. It takes the whole slab, without spin, in a cell 30 Å high, with the Γ point, and the free adsorbate in a box. rSE adds renormalised single excitations.", "the functionals": "Plane-wave PAW DFT, with a dipole correction and Gaussian smearing of 0.01 eV, extrapolated to none. r²SCAN+rVV10 relaxed the slabs at a cutoff of 570 eV with the Γ point. rev-vdW-DF2, RPBE-D3, HSE06-D3 and ωB97M-V are self-consistent single points on those structures, at 510 eV (570 for ωB97M-V). D3 is the dftd3 library's, with zero damping for RPBE and Becke–Johnson damping for HSE06. The free adsorbate is in a box, at Γ, relaxed from a conformer that the learned potential OrbMol chose. The DFT code's cutoffs are the middle of a smooth edge, and its single points have its search for lower electronic states. The slab's runs have no spin, and that with the adsorbate was tested for a magnetic state."}, "known_errors": {"beyond DFT": "This sort of face and adsorbate is unchecked against measurements. Against 13 measured energies of small molecules on bare TiO₂, RPA+rSE erred by 0.23 eV (29%) on average, nearly all by binding too strongly, which missed our marks; RPA erred by 0.06 eV (8%) on average, which met our marks; r²SCAN+rVV10 erred by 0.14 eV (18%) in the same cases. rSE can overshoot in bonds to a metal with an empty d shell. In 76 adsorptions on covalent faces, mostly weak ones (with a median of 0.4 eV), correcting a cluster to CCSD(T) moved RPA+rSE by 0.03 eV (6%) on average, and the RPA alone lay 0.09 eV (17%) from the result. In tests of convergence alone, a finer mesh or a higher response cutoff moved the RPA by 0.01 eV (1%) on average.", "the functionals": "Against 25 measured energies of small molecules on bare MgO, TiO₂ and ZnO, r²SCAN+rVV10 passed our check. It missed them by 0.12 eV on average (20% of their mean), always binding too strongly, and changes between like cases by 0.08 eV (23%). The other methods' errors in the energies were 9% in rev-vdW-DF2, 17% in RPBE-D3, 24% in HSE06-D3 and 19% in ωB97M-V. None of those adsorbates had Mo, so this case counts as unchecked. In 76 adsorptions of molecules on silicon and, less often, its oxide and nitride, mostly weak ones, the mean differences from our values corrected to CCSD(T) were 8% (0.05 eV) for r²SCAN+rVV10, 10% for rev-vdW-DF2, 12% for ωB97M-V, 15% for RPBE-D3 and 17% for HSE06-D3. In 70 random cases, two searches that were at least as thorough as this one differed by over 0.05 eV in five (by up to 1.2 eV, or about 50%), and in a sixth only one of them found a minimum with the molecule whole. So a lower structure is missed in a few per cent or more. In 25 cases, 1.3 to 2 times the area moved the energy by 0.02 eV on average (1%), and 0.19 at most. In 27 cases on nine crystalline faces, a slab half as thick again moved it by 0.01 eV on average (1%) and 0.08 at most, but on rutile TiO₂(110) the thickness moved it by up to 0.3 eV (12%)."}, "adsorption_energy_eV": {"RPA+rSE": -0.94, "RPA": -0.69, "r²SCAN+rVV10": -0.88, "rev-vdW-DF2": -0.6, "RPBE-D3": -0.55, "HSE06-D3": -0.96, "ωB97M-V": -0.91}, "agreement": "All the methods agree on the sign.", "parts_of_RPA+rSE_eV": {"without_correlation": 0.4, "RPA_correlation": -1.09, "single_excitations": -0.25}, "structure": {"about": "In Å, from the slab's nearest atom, with z along the outward normal.", "cell_ang": [[11.325, 0.0, 0.0], [0.0, 10.247, 0.0], [0.0, 0.0, 34.0]], "adsorbate": ["Mo 1.90 0.89 4.32", "C 1.90 -0.62 5.71", "O 1.90 -1.45 6.50", "C 3.41 1.83 5.38", "O 4.26 2.34 5.93", "C 0.39 1.83 5.37", "O -0.47 2.34 5.93", "C 3.23 -0.12 3.18", "O 3.89 -0.74 2.47", "C 0.56 -0.12 3.18", "O -0.09 -0.74 2.47", "C 1.90 2.52 3.05", "O 1.90 3.49 2.44"], "nearest_atoms_of_the_slab": ["Ti 0.00 0.00 0.00", "Ti 3.79 0.00 0.00", "O 0.01 1.63 0.85", "O 3.78 1.63 0.85", "O 5.68 -0.50 0.17", "O -1.89 -0.50 0.17", "Ti 1.89 5.12 0.01", "O 1.90 -0.49 0.20", "O 1.89 3.18 -0.59", "O 3.79 4.62 0.20", "O 0.00 4.62 0.20", "O 0.01 -1.95 -0.56", "O 3.78 -1.95 -0.56", "O 1.89 6.74 0.87", "Ti 3.78 2.79 -0.58", "Ti 0.01 2.79 -0.58", "O 5.67 -3.52 0.85", "O -1.88 -3.52 0.85", "Ti 5.67 -2.35 -0.57", "Ti -1.88 -2.35 -0.57"]}, "run_times": ["the RPA on PBEsol's orbitals, in the DFT code (157 atoms): 98 s on one H100.", "the RPA on PBEsol's orbitals, in the DFT code (144 atoms): 90 s on one H200.", "the RPA on PBEsol's orbitals, for the free adsorbate, in the DFT code (13 atoms): 70 s on one H200."]}